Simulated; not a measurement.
{"material": "amorphous In₀.₈Si₀.₂O₁.₆ on Si", "family": "amorphous insulators on silicon, germanium and other cubic channels", "design": {"channel": "Si", "host": "In", "guest": "Si", "share": 0.2, "nitrogen": 0}, "what": "one cell of amorphous In₀.₈Si₀.₂O₁.₆", "formula": "In36O72Si9", "method": "Quenched from the melt with the learned potential PET-MAD, which also gave the vibrations, and relaxed with its cell in r²SCAN (our DFT code). The gap with vibrations is from one snapshot, so its difference from the gap at rest is noisy. A gap is at Γ. It passes over one filled level for every 20 anions, and up to as many empty ones that are spread over fewer than ten atoms. The optical permittivity is from r²SCAN in VASP.", "check_against_measurements": {"summary": "This method failed its check, against internal photoemission from one group on 12 channels and photoemission from seven groups on silicon. Between channels, a change in the insulator's conduction edge over the channel's valence edge was 0.68 eV off (root mean square), where 0.5 was allowed and predicting no change gives 0.70. A change of insulator was 0.69 eV off for electrons, against 0.64, and 0.87 for holes, against 0.92. Without silica, both were about twice as far off as predicting no change. Against internal photoemission, the conduction edges of insulators other than silica lay 0.5 eV too low on silicon, on average, and 0.5 eV too high on germanium. Barriers for holes were 0.7 eV too high on average, and Al₂O₃'s and HfO₂'s on silicon 0.9 to 2.3 eV too high. Nine of the alloy channels weren't compared, SiGe among them. The channel's gap, which the barrier for electrons subtracts, is unchecked, as are the density, the permittivity and the bonds.", "properties": {}}, "caveats": ["By our own rule, a cell is partly crystallised if its cations' strongest Bragg peak is over half a perfect crystal's. Glassy ones have 0.15 to 0.4 of it, and some lie between.", "The hybrid's gaps of these glasses can miss those of real films by about 2 eV either way. Silica's is 9.9 eV against a measured 8.9 (Afanas'ev and Stesmans, 2000)."], "quench_ps": 14.7, "partly_crystallised": false, "density_g_cm3": 5.841, "optical_permittivity_zz": 3.83, "gap_ev": {"r2scan": 1.854, "hse06": 2.867, "dielectric_dependent_pbe0": 3.7, "dielectric_dependent_pbe0_with_vibrations": 3.488}, "cations": {"In": {"anions_around": 5.361, "median_bond_angstrom": 2.139}, "Si": {"anions_around": 4.0, "median_bond_angstrom": 1.631}}, "largest_force_left_ev_angstrom": 0.028, "structure_from_learned_potential": {"lattice_angstrom": [[11.657, 0.0, 0.0], [0.0, 11.657, 0.0], [0.0, 0.0, 11.657]], "sites_fractional": [["In", 0.504, 0.373, 0.5077], ["O", 0.8728, 0.8448, 0.3501], ["In", 0.3449, 0.9025, 0.7874], ["O", 0.5872, 0.0237, 0.0081], ["O", 0.9786, 0.2762, 0.2861], ["O", 0.1278, 0.2333, 0.8778], ["O", 0.7677, 0.4197, 0.3634], ["In", 0.8241, 0.3645, 0.2027], ["O", 0.3652, 0.2917, 0.7828], ["In", 0.101, 0.3533, 0.1768], ["O", 0.9455, 0.5868, 0.4979], ["O", 0.0349, 0.9817, 0.7085], ["O", 0.7153, 0.7035, 0.494], ["O", 0.6645, 0.5509, 0.854], ["In", 0.5727, 0.429, 0.9713], ["O", 0.9854, 0.5698, 0.8829], ["O", 0.1342, 0.422, 0.3555], ["O", 0.8121, 0.6216, 0.0247], ["O", 0.4275, 0.1928, 0.5911], ["O", 0.798, 0.9047, 0.5749], ["O", 0.1457, 0.5071, 0.1], ["O", 0.3234, 0.4971, 0.2745], ["O", 0.2194, 0.2302, 0.1249], ["O", 0.4087, 0.4062, 0.0599], ["O", 0.9372, 0.3644, 0.558], ["In", 0.8569, 0.9187, 0.746], ["Si", 0.8489, 0.2978, 0.9651], ["O", 0.2085, 0.8381, 0.665], ["In", 0.1038, 0.6671, 0.7716], ["In", 0.0241, 0.5586, 0.3445], ["Si", 0.2619, 0.4594, 0.3971], ["O", 0.4408, 0.5587, 0.8961], ["In", 0.8183, 0.0055, 0.4258], ["O", 0.5144, 0.1948, 0.1431], ["O", 0.1761, 0.6895, 0.939], ["O", 0.5176, 0.0992, 0.76], ["In", 0.9973, 0.6052, 0.057], ["In", 0.6733, 0.423, 0.726], ["O", 0.7, 0.7721, 0.7647], ["O", 0.9545, 0.2878, 0.0624], ["O", 0.054, 0.5017, 0.6825], ["In", 0.4786, 0.4147, 0.2296], ["In", 0.4748, 0.8306, 0.0843], ["O", 0.6177, 0.7253, 0.0358], ["In", 0.8925, 0.7578, 0.5264], ["O", 0.9428, 0.5022, 0.2004], ["O", 0.9389, 0.1386, 0.4608], ["O", 0.8237, 0.9256, 0.1067], ["In", 0.0566, 0.3959, 0.8323], ["O", 0.5202, 0.5172, 0.3865], ["In", 0.0484, 0.8723, 0.3077], ["O", 0.8104, 0.1623, 0.9603], ["O", 0.9461, 0.7411, 0.703], ["In", 0.1175, 0.0633, 0.8523], ["In", 0.6127, 0.1537, 0.2851], ["In", 0.6183, 0.1086, 0.6103], ["In", 0.807, 0.286, 0.4802], ["In", 0.6546, 0.1267, 0.8788], ["In", 0.359, 0.4721, 0.7553], ["O", 0.6657, 0.9836, 0.3181], ["O", 0.6606, 0.3046, 0.5938], ["In", 0.2889, 0.2829, 0.962], ["In", 0.2943, 0.6838, 0.2981], ["In", 0.2937, 0.5637, 0.0094], ["O", 0.7049, 0.1422, 0.4574], ["O", 0.0472, 0.8677, 0.5006], ["O", 0.3583, 0.7935, 0.4221], ["O", 0.3273, 0.7169, 0.1234], ["O", 0.9972, 0.0032, 0.9976], ["O", 0.6186, 0.3053, 0.8532], ["O", 0.2639, 0.6134, 0.7078], ["O", 0.3873, 0.0735, 0.3501], ["O", 0.3194, 0.3539, 0.4669], ["O", 0.2263, 0.4414, 0.8838], ["O", 0.4609, 0.7733, 0.6848], ["O", 0.8192, 0.5255, 0.6751], ["O", 0.2551, 0.583, 0.4617], ["In", 0.7226, 0.8425, 0.2306], ["O", 0.3993, 0.9951, 0.1225], ["Si", 0.6949, 0.627, 0.0992], ["Si", 0.9372, 0.4915, 0.6069], ["Si", 0.3983, 0.1675, 0.7312], ["O", 0.4398, 0.8235, 0.9122], ["O", 0.1115, 0.7032, 0.2964], ["Si", 0.1211, 0.935, 0.6021], ["Si", 0.4764, 0.0939, 0.055], ["O", 0.1585, 0.1611, 0.3526], ["O", 0.7431, 0.0582, 0.7389], ["O", 0.7748, 0.1922, 0.2236], ["O", 0.7367, 0.6646, 0.2301], ["O", 0.7533, 0.3721, 0.0355], ["O", 0.5285, 0.2933, 0.3498], ["O", 0.882, 0.8306, 0.9005], ["O", 0.5052, 0.4775, 0.6526], ["O", 0.1885, 0.9191, 0.208], ["In", 0.6264, 0.8113, 0.6062], ["In", 0.682, 0.5757, 0.381], ["O", 0.0073, 0.7898, 0.089], ["O", 0.5487, 0.955, 0.5383], ["Si", 0.0189, 0.159, 0.3479], ["O", 0.4004, 0.1475, 0.9542], ["In", 0.3244, 0.7127, 0.5771], ["O", 0.9841, 0.0479, 0.265], ["In", 0.4795, 0.9218, 0.3769], ["In", 0.2641, 0.0814, 0.2145], ["In", 0.8252, 0.646, 0.8298], ["In", 0.5495, 0.6985, 0.8464], ["O", 0.2969, 0.0726, 0.7466], ["O", 0.2179, 0.9349, 0.9142], ["O", 0.6126, 0.5154, 0.1284], ["O", 0.5385, 0.8124, 0.2481], ["In", 0.8883, 0.1052, 0.1154], ["Si", 0.9257, 0.8829, 0.0196], ["O", 0.8857, 0.3469, 0.8423], ["In", 0.2927, 0.1609, 0.4769], ["In", 0.1909, 0.8289, 0.0505], ["O", 0.1921, 0.0345, 0.544]]}, "structure_after_r2scan": {"lattice_angstrom": [[11.422, 0.095, 0.008], [0.095, 11.572, 0.392], [0.008, 0.392, 11.926]], "sites_fractional": [["In", 0.5049, 0.3745, 0.5112], ["O", 0.8692, 0.8499, 0.3561], ["In", 0.3425, 0.8948, 0.7817], ["O", 0.5845, 0.0108, 0.0104], ["O", 0.9765, 0.2771, 0.2764], ["O", 0.1169, 0.2255, 0.8612], ["O", 0.8027, 0.4376, 0.3665], ["In", 0.8112, 0.3743, 0.1971], ["O", 0.3507, 0.2841, 0.7678], ["In", 0.1046, 0.3565, 0.1765], ["O", 0.9445, 0.5896, 0.4988], ["O", 0.0316, 0.9825, 0.6977], ["O", 0.7124, 0.71, 0.4943], ["O", 0.6654, 0.5445, 0.8536], ["In", 0.5765, 0.4242, 0.9778], ["O", 0.9872, 0.5621, 0.8847], ["O", 0.1287, 0.4232, 0.357], ["O", 0.8183, 0.6294, 0.0224], ["O", 0.432, 0.1895, 0.5862], ["O", 0.794, 0.9073, 0.5768], ["O", 0.1565, 0.5106, 0.1048], ["O", 0.3227, 0.5112, 0.2861], ["O", 0.2143, 0.2257, 0.1173], ["O", 0.4302, 0.4305, 0.0829], ["O", 0.9393, 0.3634, 0.5691], ["In", 0.8526, 0.9147, 0.7443], ["Si", 0.8437, 0.2962, 0.9601], ["O", 0.2056, 0.8336, 0.6649], ["In", 0.1054, 0.6681, 0.7749], ["In", 0.9948, 0.5444, 0.3409], ["Si", 0.2544, 0.4642, 0.4023], ["O", 0.4385, 0.5509, 0.8909], ["In", 0.8168, 0.0099, 0.4264], ["O", 0.5147, 0.1846, 0.1395], ["O", 0.1715, 0.6893, 0.9423], ["O", 0.5143, 0.0923, 0.7592], ["In", 0.0084, 0.6112, 0.0494], ["In", 0.6746, 0.4175, 0.7282], ["O", 0.6998, 0.773, 0.768], ["O", 0.9561, 0.2866, 0.049], ["O", 0.0527, 0.5044, 0.6852], ["In", 0.4884, 0.4452, 0.2443], ["In", 0.4797, 0.8303, 0.0805], ["O", 0.6054, 0.7013, 0.0417], ["In", 0.8928, 0.7591, 0.5319], ["O", 0.9458, 0.4969, 0.1851], ["O", 0.9434, 0.1394, 0.4568], ["O", 0.8266, 0.933, 0.1074], ["In", 0.05, 0.3941, 0.8325], ["O", 0.5309, 0.5273, 0.3956], ["In", 0.045, 0.8671, 0.3094], ["O", 0.8015, 0.1614, 0.9633], ["O", 0.9428, 0.7413, 0.7082], ["In", 0.1066, 0.056, 0.8395], ["In", 0.6037, 0.16, 0.2884], ["In", 0.6188, 0.1045, 0.6095], ["In", 0.8134, 0.2883, 0.484], ["In", 0.6488, 0.1231, 0.8766], ["In", 0.36, 0.4649, 0.7586], ["O", 0.6625, 0.9879, 0.3236], ["O", 0.6656, 0.3057, 0.596], ["In", 0.271, 0.2624, 0.9493], ["In", 0.2818, 0.693, 0.2983], ["In", 0.3011, 0.5603, 0.011], ["O", 0.7051, 0.1489, 0.4576], ["O", 0.0464, 0.8701, 0.5007], ["O", 0.3571, 0.7911, 0.4201], ["O", 0.3286, 0.7185, 0.1245], ["O", 0.0032, 0.0112, 0.9987], ["O", 0.606, 0.3037, 0.8557], ["O", 0.2628, 0.6099, 0.7118], ["O", 0.3959, 0.0768, 0.3445], ["O", 0.3188, 0.3522, 0.4664], ["O", 0.2255, 0.4323, 0.8927], ["O", 0.4573, 0.768, 0.6863], ["O", 0.8156, 0.5284, 0.6731], ["O", 0.2501, 0.5803, 0.4708], ["In", 0.7254, 0.8536, 0.2346], ["O", 0.3903, 0.9907, 0.1183], ["Si", 0.7088, 0.6271, 0.1081], ["Si", 0.9367, 0.492, 0.6091], ["Si", 0.3936, 0.1629, 0.7222], ["O", 0.4412, 0.8204, 0.9113], ["O", 0.0955, 0.6938, 0.3022], ["Si", 0.1202, 0.9355, 0.5971], ["Si", 0.4765, 0.0889, 0.0565], ["O", 0.1634, 0.163, 0.3443], ["O", 0.7443, 0.0619, 0.7404], ["O", 0.7696, 0.199, 0.221], ["O", 0.7532, 0.6761, 0.229], ["O", 0.75, 0.3726, 0.0272], ["O", 0.5335, 0.3044, 0.3522], ["O", 0.8866, 0.8434, 0.9042], ["O", 0.504, 0.4748, 0.6513], ["O", 0.1912, 0.9093, 0.2136], ["In", 0.6237, 0.8085, 0.6088], ["In", 0.6949, 0.5848, 0.3842], ["O", 0.0107, 0.7929, 0.0894], ["O", 0.5432, 0.956, 0.5375], ["Si", 0.0209, 0.1592, 0.343], ["O", 0.4079, 0.1514, 0.9513], ["In", 0.3223, 0.7071, 0.576], ["O", 0.9861, 0.0496, 0.2667], ["In", 0.484, 0.9171, 0.3768], ["In", 0.264, 0.0761, 0.2161], ["In", 0.8243, 0.6367, 0.8289], ["In", 0.548, 0.6932, 0.8497], ["O", 0.2908, 0.0684, 0.7395], ["O", 0.2167, 0.9307, 0.9071], ["O", 0.6539, 0.5027, 0.159], ["O", 0.5433, 0.8164, 0.2449], ["In", 0.8905, 0.1123, 0.1172], ["Si", 0.9281, 0.8917, 0.0196], ["O", 0.8727, 0.3481, 0.8355], ["In", 0.2993, 0.1626, 0.468], ["In", 0.1935, 0.8306, 0.0507], ["O", 0.1986, 0.032, 0.5366]]}, "run_times": ["r²SCAN and HSE06 on the channel's crystal in our DFT code (8 atoms): 26 s on 16 vCPUs (Intel Xeon).", "melt, quench and vibrations of the glass with PET-MAD, 6 runs (117 atoms): 1,659 to 2,165 s each on 4 vCPUs (AMD EPYC).", "r²SCAN relaxation of the glass in our DFT code, 6 runs (117 atoms): 215 to 881 s each on 16 vCPUs (AMD EPYC, Intel Xeon).", "levels of the glass in our DFT code, once with HSE06 and twice with dielectric-dependent PBE0, 6 runs (117 atoms): 331 to 595 s each on 16 vCPUs (AMD EPYC, Intel Xeon).", "melt and quench of the insulator on the channel with PET-MAD, 10 runs (234 atoms): 634 to 1,646 s each on 16 vCPUs (Intel Xeon).", "r²SCAN relaxation of the stack in our DFT code, 10 runs (234 atoms): 131 to 443 s each on 16 vCPUs (AMD EPYC, Intel Xeon)."]}